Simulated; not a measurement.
{"formula": "ScRuP", "space_group": "P-62m", "property": "shifts of the vibrations at Γ with pressure", "method": {"name": "harmonic modes at Γ, from force constants by perturbation theory in r²SCAN, in cells with 2% less and more volume, with the shape and atoms relaxed", "program": "The DFT code, with our own scripts for the modes and their slopes", "known_error": "In our only test on a metal, Sb, the slope was nearly twice the measured one, while in 14 insulators without moments, half of 62 measured slopes, all under 10 cm⁻¹ per GPa, were met within 0.4."}, "notes": ["A Grüneisen parameter is −d ln ν/d ln V, and a slope is that times the frequency over the bulk modulus, both at zero pressure and 0 K.", "In our tests, two codes' Grüneisen parameters differed by up to 0.15 for lines above 170 cm⁻¹, and mostly by up to 0.4 for those from 90 to 150, and none under 90 was compared. For a line near 90 cm⁻¹ that pressure softens fast, they were −5.9 and −4.4.", "In our tests on 20 non-magnetic metals in r²SCAN, 1.5 times the k-points along each axis changed the highest line's Grüneisen parameter by 3% or less in 18, and by 10 and 14% in the other two.", "The k-points can move a metal's low modes far: in our tests a denser mesh raised one by half in one metal, and made a large imaginary one real in another."], "caution": "Some of these results are doubtful; see the notes after them.", "values": {"highest_mode_slope_cm-1_per_GPa": 3.3, "highest_mode_gruneisen_parameter": 1.64, "least_gruneisen_parameter_of_modes_from_50_cm-1": 1.34, "modes": [{"frequency_cm-1": 124, "symmetry": "E″", "allowed_in": "Raman", "gruneisen_parameter": 3.4, "slope_cm-1_per_GPa": 2.3, "kinetic_energy_and_motion": "Ru 100%"}, {"frequency_cm-1": 139, "symmetry": "A2″", "allowed_in": "infrared", "gruneisen_parameter": 2.0, "slope_cm-1_per_GPa": 1.5, "kinetic_energy_and_motion": "Sc 39%, Ru 33%, P 28%"}, {"frequency_cm-1": 170, "symmetry": "E′", "allowed_in": "Raman and infrared", "gruneisen_parameter": 1.97, "slope_cm-1_per_GPa": 1.8, "kinetic_energy_and_motion": "Sc 63%, P 35%"}, {"frequency_cm-1": 178, "symmetry": "A2′", "allowed_in": "neither Raman nor infrared", "gruneisen_parameter": 1.85, "slope_cm-1_per_GPa": 1.8, "kinetic_energy_and_motion": "Ru 100%"}, {"frequency_cm-1": 202, "symmetry": "E′", "allowed_in": "Raman and infrared", "gruneisen_parameter": 2.36, "slope_cm-1_per_GPa": 2.6, "kinetic_energy_and_motion": "Sc 57%, Ru 38%"}, {"frequency_cm-1": 229, "symmetry": "E″", "allowed_in": "Raman", "gruneisen_parameter": 2.21, "slope_cm-1_per_GPa": 2.7, "kinetic_energy_and_motion": "Sc 100%"}, {"frequency_cm-1": 230, "symmetry": "A1′", "allowed_in": "Raman", "gruneisen_parameter": 1.71, "slope_cm-1_per_GPa": 2.1, "kinetic_energy_and_motion": "Sc 91%"}, {"frequency_cm-1": 238, "symmetry": "E′", "allowed_in": "Raman and infrared", "gruneisen_parameter": 1.34, "slope_cm-1_per_GPa": 1.7, "kinetic_energy_and_motion": "Ru 94%"}, {"frequency_cm-1": 266, "symmetry": "A1′", "allowed_in": "Raman", "gruneisen_parameter": 1.74, "slope_cm-1_per_GPa": 2.5, "kinetic_energy_and_motion": "Ru 91%"}, {"frequency_cm-1": 272, "symmetry": "A2′", "allowed_in": "neither Raman nor infrared", "gruneisen_parameter": 1.34, "slope_cm-1_per_GPa": 2.0, "kinetic_energy_and_motion": "Sc 100%"}, {"frequency_cm-1": 274, "symmetry": "A1″", "allowed_in": "neither Raman nor infrared", "gruneisen_parameter": 1.61, "slope_cm-1_per_GPa": 2.4, "kinetic_energy_and_motion": "P 100%"}, {"frequency_cm-1": 342, "symmetry": "E′", "allowed_in": "Raman and infrared", "gruneisen_parameter": 1.85, "slope_cm-1_per_GPa": 3.4, "kinetic_energy_and_motion": "P 97%; stretches Ru–P"}, {"frequency_cm-1": 345, "symmetry": "A2″", "allowed_in": "infrared", "gruneisen_parameter": 1.88, "slope_cm-1_per_GPa": 3.5, "kinetic_energy_and_motion": "P 64%, Sc 36%"}, {"frequency_cm-1": 351, "symmetry": "E′", "allowed_in": "Raman and infrared", "gruneisen_parameter": 1.84, "slope_cm-1_per_GPa": 3.5, "kinetic_energy_and_motion": "P 77%, Sc 17%; stretches Ru–P"}, {"frequency_cm-1": 362, "symmetry": "A2″", "allowed_in": "infrared", "gruneisen_parameter": 2.27, "slope_cm-1_per_GPa": 4.4, "kinetic_energy_and_motion": "P 90%; stretches Ru–P"}, {"frequency_cm-1": 377, "symmetry": "E′", "allowed_in": "Raman and infrared", "gruneisen_parameter": 1.64, "slope_cm-1_per_GPa": 3.3, "kinetic_energy_and_motion": "P 65%, Sc 34%; stretches Ru–P"}], "bulk_modulus_GPa": 186, "percent_change_of_axes_for_1_percent_of_volume": {"a": 0.32, "c": 0.35}}, "structure": {"cell": {"a": 6.54, "c": 3.618}, "sites": [["Sc", "3f", 0.41, 0, 0], ["Ru", "3g", 0.7569, 0, 0.5], ["P", "1a", 0, 0, 0], ["P", "2d", "1/3", "2/3", 0.5]], "relaxed_in": "r²SCAN", "starting_structure": "a calculated one from the Materials Project"}, "ground_state": {"method": "r²SCAN", "program": "dft", "energy_above_hull_meV_per_atom": 0, "magnetic_order": "none"}, "notes_on_the_results": {"notes": ["If it's really a metal, free electrons largely hide the infrared lines.", "In its harmonic spectrum, by frozen waves, a mode at Γ or on the zone's boundary is too soft, beside the calculation's noise, to be sure of its frequency or that it's real."]}, "run_times": {"this_property": ["r²SCAN relaxation in a fixed cell, 5 runs (9 atoms, 896 k-points): from 9 s (1 step) to 16 s (4 steps) on 16 vCPUs (AMD EPYC), summing to 63 s.", "r²SCAN DFPT Γ-point phonons with their ground state, 3 runs (9 atoms, 896 k-points): 9.7 to 12 min each on 16 vCPUs (AMD EPYC), summing to 32 min.", "Together these used 8.9 vCPU-hours."]}}